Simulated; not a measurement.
{"formula": "HoPd2Ge2", "space_group": "I4/mmm", "property": "electric field gradients and quadrupole couplings", "method": {"name": "r²SCAN", "program": "our DFT code", "known_error": "In our tests on 74 crystals, 83 quadrupole couplings of various elements lay typically 10% from the measured ones, and within 25% four times in five, though small ones can be far off."}, "notes": ["The gradients are for atoms at rest. Vzz is the tensor's principal value of largest size. A coupling is the size of eQVzz/h, for the isotope's tabulated quadrupole moment Q (Stone, IAEA, INDC(NDS)-0833, 2021).", "The gradient at Pd is what is left of large parts that cancel. In our repeats of gradients over 0.3 × 10²¹ V/m² that passed our other checks, our DFT code's and VASP's sizes differed by over a quarter at 3 of 36 sites of Pd and 12 of 55 of Pt.", "In our tests on five metals of lanthanides with 4f in the core, each relaxed in both codes, our DFT code's and VASP's gradients at atoms other than the lanthanide and Pt differed by up to a quarter, and small ones and their asymmetries by more.", "Any hyperfine field from the 4f moments of Ho is left out.", "The remaining notes are on the crystal's structure and ground state.", "Ho is calculated as trivalent, with its 4f electrons held in the core, so their moment and levels are left out. Its PAW file is pslibrary's, regenerated with an added f projector that was set by agreement with VASP."], "caution": "Some of these results are doubtful; see the notes after them.", "values": {"sites": {"Ho": {"Vzz_1e21_V_per_m2": null}, "Pd": {"Vzz_1e21_V_per_m2": 1.89, "asymmetry": 0.0, "isotope": "105Pd", "quadrupole_coupling_size_MHz": 30.2, "highest_NQR_line_MHz": 9.07}, "Ge": {"Vzz_1e21_V_per_m2": 4.01, "asymmetry": 0.0, "Vzz_axis": "along c (towards a neighbouring Ge)", "isotope": "73Ge", "quadrupole_coupling_size_MHz": 19.0, "highest_NQR_line_MHz": 3.17}}}, "structure": {"cell": {"a": 4.211, "c": 10.149}, "sites": [["Ho", "2a", 0, 0, 0], ["Pd", "4d", 0, 0.5, 0.25], ["Ge", "4e", 0, 0, 0.3816]], "relaxed_in": "r²SCAN", "starting_structure": "a measured one from the Crystallography Open Database"}, "ground_state": {"method": "r²SCAN", "program": "our DFT code", "energy_above_hull_meV_per_atom": 0, "magnetic_order_without_4f_moments": "none"}, "notes_on_the_results": {"notes": ["In 10²¹ V/m², Vzz comes out as −1.36 (asymmetry 0.00) at Ho. That isn't given as a value, since the 4f electrons are frozen as a round shell, which leaves out their own gradient.", "By Löwdin's projections, Ge's p orbital along the axis of Vzz holds 0.90 electrons, and the two across it 1.07 each on average. These counts move charge from anions to cations, so they compare only between sites with like neighbours, and to about 0.03 electron. In our tests an imbalance of under 0.2 electron followed the gradient poorly.", "At Pd, a coarser mesh of k-points may change the gradient by up to a quarter, or by 0.04 × 10²¹ V/m² where it is small."]}, "run_times": {"this_property": ["Our DFT code, r²SCAN single point with electric field gradients, 2 runs (5 atoms): 15 s (2,025 k-points) and 26 s (4,608 k-points) on 4 vCPUs (AMD EPYC).", "Our DFT code, r²SCAN single point (5 atoms, 972 k-points): 23 s on 4 vCPUs (Intel Xeon).", "Together these used 4.3 vCPU-minutes."]}}